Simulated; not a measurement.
{"formula": "V6AuAs", "space_group": "Pm-3", "property": "Bader charges", "method": {"name": "r²SCAN, with Bader's analysis of the density", "program": "our DFT code", "known_error": "In our tests on over 100 crystals, our DFT code's and VASP's mean charges of an element differed by 0.01 e in the median, and by about 0.3 e at most, in perchlorates, where our DFT code's match a calculation with all the electrons."}, "notes": ["A Bader charge is not an oxidation state: in a salt it's usually smaller, and in an alloy it also counts how the atoms share the space.", "Our own script averages the atoms' charges, and gives any maximum of the density on a bond between two like atoms of a non-metal or metalloid to those atoms.", "Electrons between the atoms, as in an electride, count as an atom's unless the density has a maximum there.", "The values leave out spin–orbit coupling.", "The remaining notes are on the crystal's structure and ground state.", "r²SCAN can give a metal moments that are too large, or that the real one lacks, and can choose the wrong order."], "caution": "The crystal's structure or ground state is in some doubt; see the notes after the results.", "structure": {"cell": {"a": 4.834}, "sites": [["V", "6f", 0.2548, 0, 0.5], ["Au", "1a", 0, 0, 0], ["As", "1b", 0.5, 0.5, 0.5]], "relaxed_in": "r²SCAN", "starting_structure": "a calculated one from the Open Quantum Materials Database"}, "values": {"mean_charges_e": {"V": 0.59, "Au": -2.03, "As": -1.51}, "mean_basin_volumes_Å3": {"V": 11.8, "Au": 22.4, "As": 19.9}}, "ground_state": {"method": "r²SCAN", "program": "our DFT code", "energy_above_hull_meV_per_atom": 37, "magnetic_order": "antiferromagnetic"}, "notes_on_the_results": {"notes": ["The remaining notes are on the crystal's structure and ground state.", "In its magnetic order, a distortion strains the crystal by up to 0.7% and shifts atoms by up to 0.05 Å, which is averaged out in the structure that is given."]}, "run_times": {"this_property": ["Our DFT code, r²SCAN single point with Bader charges (8 atoms, 864 k-points, spin-polarised): 67 s on 16 vCPUs (AMD EPYC)."]}}